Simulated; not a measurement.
{"formula": "Na2TlAcBr6", "space_group": "R3", "property": "band gap", "method": {"name": "HSE06, without phonons or spin–orbit coupling, but for the values that name the coupling", "program": "dft", "known_error": "In our tests on ten halides of Tl or Pb, HSE06 without spin–orbit coupling missed the measured gap by 0.3 eV on average, either way."}, "notes": ["The change that spin–orbit coupling makes to the gap is from HSE06 made self-consistent with it.", "In our tests on five halides of Tl or Pb, HSE06's gap with the coupling was 0.4 to 1.0 eV narrower than the measured one.", "Coordinates of k are in the reciprocal axes of the conventional cell."], "structure": {"cell": {"a": 7.667, "c": 20.152}, "sites": [["Na", "3a", 0, 0, 0], ["Na", "3a", 0, 0, 0.4907], ["Tl", "3a", 0, 0, 0.2079], ["Ac", "3a", 0, 0, 0.6907], ["Br", "9b", 0.0195, 0.3203, 0.0879], ["Br", "9b", 0.0129, 0.6031, 0.255]], "relaxed_in": "r²SCAN+rVV10", "starting_structure": "a calculated one from the Alexandria database"}, "values": {"band_gap_eV": 4.98, "gap_type": "direct", "valence_top_at": "zone-boundary point k = (0, 0, 1.5)", "conduction_bottom_at": "zone-boundary point k = (0, 0, 1.5)", "least_direct_gap_eV": 4.98, "band_gap_with_spin_orbit_eV": 4.64, "least_direct_gap_with_spin_orbit_eV": 4.64}, "ground_state": {"method": "r²SCAN+rVV10", "program": "dft", "energy_above_hull_meV_per_atom": 81, "band_gap_eV": 4.42, "band_gap_with_spin_orbit_eV": 4.07, "magnetic_order": "none"}, "run_times": {"this_property": ["HSE06 single point with band energies, 2 runs (10 atoms, 16 k-points): 14 s (bands at 2 k-points) and 39 s (bands at 3 k-points) on 16 vCPUs.", "HSE06+SOC single point with band energies (10 atoms, 16 k-points, bands at 3 k-points): 4.5 min on 32 vCPUs (Intel Xeon).", "Together these used 2.6 vCPU-hours."]}}